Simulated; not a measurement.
{"formula": "Ba2Ge2Te5", "space_group": "Pna2_1", "property": "doping limits", "method": {"name": "r²SCAN+rVV10 supercells of the charged native defects, at one k-point, corrected for their size, and set against HSE06's band edges", "program": "VASP 6.6.1, with our DFT code for the band edges and the permittivity, and pydefect 0.10.1 for the correction", "known_error": "Where two crystals' limits differed by 0.75 eV or more, the one with the lower value had reached the higher measured carrier density in 26 of 26 p-type pairs, mostly against three oxides, and 36 of 47 n-type ones, and in wide gaps the limits can be too hopeful by 0.7 eV or more."}, "notes": ["A limit is the Fermi level at which the first of these native defects costs nothing, and says nothing of whether a dopant dissolves or is shallow.", "The remaining notes are on the crystal's structure and ground state.", "Without spin–orbit coupling, a narrow gap in r²SCAN+rVV10 of a compound of Sb, Te, Hg or Tl can be too wide as well as too narrow."], "structure": {"cell": {"a": 13.426, "b": 9.211, "c": 9.993}, "sites": [["Ba", "4a", 0.1658, 0.1044, 0], ["Ba", "4a", 0.181, 0.0613, 0.4829], ["Ge", "4a", 0.0223, 0.3213, 0.6901], ["Ge", "4a", 0.0634, 0.5246, 0.3563], ["Te", "4a", 0.0044, 0.9545, 0.2382], ["Te", "4a", 0.0551, 0.6774, 0.9483], ["Te", "4a", 0.0811, 0.7013, 0.5549], ["Te", "4a", 0.2116, 0.3766, 0.2624], ["Te", "4a", 0.2151, 0.3441, 0.7178]], "relaxed_in": "r²SCAN+rVV10", "starting_structure": "a calculated one from the Materials Project"}, "values": {"host_band_gap_eV": 1.35, "p_type_limit_above_valence_band_eV": null, "n_type_limit_below_conduction_band_eV": -0.13, "growth_for_these_limits": "the best for each doping"}, "ground_state": {"method": "r²SCAN+rVV10", "program": "our DFT code", "energy_above_hull_meV_per_atom": 0, "magnetic_order": "none"}, "notes_on_the_results": {"notes": ["The limits are from vacancies of Ba, Ge and Te; the vacancy of a whole Ge₂ group; interstitial Ba, Ge and Te; the antisites Ba on Ge, Ba on Te, Ge on Ba, Ge on Te, Te on Ba and Te on Ge. Of the sites of Te, only three were calculated. Net charges are in brackets, with any spin. The elements' usual charges are no guide here, so each is taken with its electrons paired at growing charges of both signs, up to one that is too great for it, and beyond 4 only as far as its ions' full charges lead. One that involves only Ba keeps its usual charge, though. Unpaired electrons are tried where one of those states has a level for them. A listed state needn't be the defect's stable one anywhere in the gap, and at a high charge may include carriers that the host traps beside it. A defect that rebuilds its bonds in a way that wasn't calculated may cost less, which would make a limit too hopeful. No group was calculated as an interstitial. The supercell has 72 atoms, and its images lie 13.6 Å apart. There, at one mean-value k-point, away from Γ, VASP relaxed 246 defect structures with PBEsol, and then, with r²SCAN+rVV10, each defect's best at each charge that it held. A relaxation stops, often at its first step in the second functional, once it is predicted to gain under 4 meV more in the first or 8 meV in the second, and that gain is counted. One that runs out of steps may have up to 50 meV left. The size correction (after Kumagai and Oba) uses a static permittivity of 13.5 to 14.6 by axis.", "Aligned by the mean electrostatic potential, HSE06's valence-band top lies 0.24 eV below r²SCAN+rVV10's, and its conduction-band bottom 0.14 eV above r²SCAN+rVV10's, whose gap is 0.96 eV with the supercell's settings. These values leave out spin–orbit coupling, which narrows the ground state's gap by 0.04 eV. The chemical potentials are bounded by the crystal's competing phases, calculated in our DFT code with r²SCAN+rVV10 at 0 K. Any lower form of its own formula is ignored.", "p-type limit: not settled, since the whole cell rearranged around the Te vacancy (4+), which might pin first. The structures that did settle put it at −0.09 eV or more, counted from the valence-band top into the gap. Only with the Fermi level at that value would the Te vacancy (2+) and Te on Ge (2+) cost nothing. This is with chemical potentials, counted from the elements at 0 K, of −4.42 eV for Ba, −0.10 eV for Ge and −0.04 eV for Te, in equilibrium with solid GeTe from Alexandria. The limit depends on how stable solid GeTe really is, for which only a predicted structure was used.", "In that growth, with the Fermi level at the valence-band top, the formation energies, in the order in which the donors would pin it, are 0.18 eV for the Te vacancy (2+), 0.18 eV for Te on Ge (2+), 0.36 eV for Ge on Ba (2+), 0.37 eV for interstitial Ge (2+), 0.41 eV for the Ge vacancy (2+), 0.91 eV for interstitial Ge (4+), 0.71 eV for interstitial Ge (3+, spin 1/2), 0.51 eV for Te on Ba (2+), 0.78 eV for interstitial Te (3+, spin 1/2), 1.26 eV for interstitial Te (4+), 1.81 eV for Ba on Te (4+), 2.00 eV for Ge on Te (4+), 0.50 eV for Ge on Ba (+, spin 1/2), 1.28 eV for interstitial Te (2+), 0.78 eV for Te on Ge (+, spin 1/2), 2.39 eV for Ge on Te (3+, spin 1/2), 3.22 eV for Ba on Ge (4+), 1.70 eV for Ge on Te (2+), 1.75 eV for Ba on Te (2+), 1.82 eV for the Ge₂ vacancy (2+), 0.91 eV for Te on Ba (+, spin 1/2), 0.93 eV for the Ge vacancy (+, spin 1/2), 2.98 eV for Ba on Ge (3+, spin 1/2), 1.15 eV for interstitial Ge (+, spin 1/2), 1.19 eV for Ge on Te (+, spin 1/2), 2.46 eV for Ba on Ge (2+), 1.24 eV for the Te vacancy (+, spin 1/2), 2.70 eV for interstitial Ba (2+), 1.42 eV for interstitial Te (+, spin 1/2), 1.81 eV for the Ge₂ vacancy (+, spin 1/2) and 2.98 eV for Ba on Ge (+, spin 1/2). Where a defect costs more at a greater charge, by these energies it never takes that charge with the Fermi level in the gap. Around the Te vacancy (2+), one Ge atom nearby moves 1.4 Å away from the site, and then has 1 Ge at 2.47 Å and 3 Te at 2.55 to 2.71 Å.", "n-type limit: −0.13 eV, counted from the conduction-band bottom into the gap, and so inside the band. Only with the Fermi level there would the Ba vacancy (2−) cost nothing. By HSE06's edges that is too near the edge to tell whether n-type doping is hindered. This is in the growth that favours n-type doping most, with chemical potentials, counted from the elements at 0 K, of −3.96 eV for Ba, 0.00 eV for Ge and −0.26 eV for Te, in equilibrium with elemental Ge and solid BaTe from the Materials Project.", "In that growth, with the Fermi level at the conduction-band bottom, the formation energies, in the order in which the acceptors would pin it, are 0.25 eV for the Ba vacancy (2−), 0.48 eV for the Te vacancy (2−), 0.58 eV for the Ge vacancy (2−), 0.95 eV for the Ge vacancy (3−, spin 1/2), 1.38 eV for the Ge vacancy (4−), 0.94 eV for Ge on Te (2−), 3.02 eV for the Ge₂ vacancy (6−), 2.56 eV for the Ge₂ vacancy (5−, spin 1/2), 2.10 eV for Ge on Ba (4−), 2.14 eV for Ba on Ge (4−), 2.14 eV for the Ge₂ vacancy (4−), 1.66 eV for Ge on Ba (3−, spin 1/2), 2.39 eV for Te on Ge (4−), 1.40 eV for Ge on Ba (2−), 1.46 eV for Te on Ge (2−), 2.20 eV for the Ge₂ vacancy (3−, spin 1/2), 2.32 eV for Te on Ge (3−, spin 1/2), 0.84 eV for the Te vacancy (−, spin 1/2), 0.88 eV for the Ge vacancy (−, spin 1/2), 0.89 eV for Ge on Te (−, spin 1/2), 1.95 eV for interstitial Ge (2−), 1.99 eV for interstitial Te (2−), 1.01 eV for the Ba vacancy (−, spin 1/2), 2.07 eV for Te on Ba (2−), 2.22 eV for Ba on Ge (2−), 2.30 eV for the Ge₂ vacancy (2−), 1.23 eV for Ge on Ba (−, spin 1/2), 2.65 eV for Ba on Te (2−), 1.43 eV for Te on Ge (−, spin 1/2), 1.68 eV for Te on Ba (−, spin 1/2), 1.94 eV for interstitial Ge (−, spin 1/2), 2.43 eV for the Ge₂ vacancy (−, spin 1/2), 2.48 eV for interstitial Te (−, spin 1/2), 2.60 eV for Ba on Ge (−, spin 1/2) and 2.64 eV for Ba on Te (−, spin 1/2). Where a defect costs more at a greater charge, by these energies it never takes that charge with the Fermi level in the gap. For Ba on Te (4−) there is only a rough estimate from PBEsol, by which it would pin the Fermi level later. Around the Ba vacancy (2−), its 9 nearest Te (at first 3.54 to 4.00 Å away) move by under 0.05 Å on average, and its nearest Ge (at first 3.82 Å away) moves about 0.15 Å inwards.", "The Ge vacancy (4+), the Ge vacancy (3+), the Ge₂ vacancy (4+), the Ge₂ vacancy (3+), Ba on Te (3+), Ge on Ba (4+), Ge on Ba (3+), Ge on Te (6+), Ge on Te (5+), Te on Ba (4+), Te on Ba (3+), Te on Ge (4+) and Te on Ge (3+) are left out, since each doesn't hold that charge here, and takes electrons from the valence band or from distant atoms. The Te vacancy (4−), the Te vacancy (3−), the Ge₂ vacancy (8−), the Ge₂ vacancy (7−), interstitial Ge (4−), interstitial Ge (3−), interstitial Te (4−), interstitial Te (3−), Ba on Ge (3−), Ge on Te (4−), Ge on Te (3−), Te on Ba (4−), Te on Ba (3−), Te on Ge (6−) and Te on Ge (5−) are left out, since each doesn't hold that charge here, and gives electrons to the conduction band or to distant atoms. Whether a defect holds a charge was tested only in PBEsol or r²SCAN, so a state that is left out might be held with the Fermi level between r²SCAN's band edge and HSE06's. The n-type limit lies beyond r²SCAN's own band edge, so such a state could pin the Fermi level sooner. A hole or an electron in a wide orbital that is made of a band's own states is taken to move with that band's edge from r²SCAN to HSE06. The formation energies above include that change, which is 0.14 eV for the Te vacancy (+, spin 1/2), 0.48 eV for interstitial Ge (4+), 0.24 eV for interstitial Ge (3+, spin 1/2), 0.48 eV for Ge on Te (2+), 0.24 eV for Ge on Te (3+, spin 1/2), 0.24 eV for Te on Ge (+, spin 1/2), 0.29 eV for the Ge vacancy (4−), 0.14 eV for interstitial Te (−, spin 1/2), 0.29 eV for Ge on Ba (2−), 0.29 eV for Ge on Ba (4−), 0.14 eV for Ge on Ba (−, spin 1/2), 0.14 eV for Ge on Ba (3−, spin 1/2), 0.29 eV for Te on Ba (2−) and 0.43 eV for Te on Ge (3−, spin 1/2)."]}, "run_times": {"this_property": ["Our DFT code, r²SCAN single point (36 atoms, 8 k-points): 46 s on 4 vCPUs (AMD EPYC).", "Our DFT code, r²SCAN single point (36 atoms, 36 k-points): 34 s on 16 vCPUs (AMD EPYC).", "Our DFT code, r²SCAN single point with band energies, 4 runs (36 atoms, 8 k-points): from 39 s (bands at 14 k-points) to 1.8 min (bands at 53 k-points) on 16 vCPUs (AMD EPYC), summing to 4.3 min.", "Our DFT code, HSE06 single point with band energies (36 atoms, 4 k-points, bands at 3 k-points): 6.3 min on 32 vCPUs (Intel Xeon).", "Our DFT code, r²SCAN single point with band energies (36 atoms, 24 k-points, bands at 4 k-points): 44 s on 16 vCPUs (Intel Xeon).", "Our DFT code, r²SCAN DFPT Γ-point phonons, permittivity and Born charges with their ground state (36 atoms, 24 k-points, further k-points of its own for the field's response): 23 min on 16 vCPUs (Intel Xeon).", "pydefect, finite-size charge corrections, 314 runs: 1 to 6 s each on 4 vCPUs, summing to 13 min.", "Its runs, timed or not, include those on the perfect crystal, and any on an element, but not those behind its hull of competing phases."]}}